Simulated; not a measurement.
{"formula": "Mn5Te8", "space_group": "P-3m1", "property": "relaxed structure and formation energy", "method": {"name": "r²SCAN+rVV10", "program": "dft"}, "notes": ["A learned potential took the relaxation's first steps, and DFT finished it. No distortion of lower symmetry was looked for, except any that an order of spins or orbitals brings, so the crystal may be unstable against one.", "The values with spin–orbit coupling rest on a further run, with no atom moved and the spins started along c. All the others leave it out.", "The hull is built from a list of measured and predicted phases of these elements, in the same method. Most of those were relaxed by a learned potential and then loosely by DFT, which in a few left the potential's cell as it was.", "In our tests the cohesive energies of 22 transition metals missed by 0.4 eV per atom on average, and a compound carries its elements' errors in proportion.", "The states at the Fermi level are averaged over about 0.1 eV.", "A label such as Mn1 counts that element's sites, in the structure's order.", "The formation energy is relative to antiferromagnetic δ-Mn (lower in r²SCAN+rVV10 than its usual form) and trigonal Te.", "r²SCAN+rVV10 can give a metal moments that are too large, or that the real one lacks, and can choose the wrong order.", "r²SCAN's large moments on Mn made several metals' volumes over 5% too large in our tests."], "caution": "Some of these results are doubtful; see the notes after them.", "values": {"formation_energy_eV_per_atom": -0.443, "energy_above_hull_meV_per_atom": 16, "cohesive_energy_eV_per_atom": 3.31, "band_gap_eV": 0.0, "states_at_fermi_level_per_eV_per_atom": 0.37, "unenhanced_sommerfeld_coefficient_mJ_per_K2_per_mol_of_atoms": 0.86, "density_g_per_cm3": 6.35, "volume_Å3_per_atom": 26.05, "magnetic_order": "ferromagnetic", "kind_of_order_is_decided_in_this_method": true, "net_moment_μB_per_formula_unit": 19.02, "formation_energy_with_spin_orbit_eV_per_atom": -0.443, "band_gap_with_spin_orbit_eV": 0.0, "states_at_fermi_level_with_spin_orbit_per_eV_per_atom": 0.37, "dimensions_of_bonding": 3, "is_polar": false, "nearest_neighbours_Å": {"Mn–Te": 2.73}, "neighbours": {"Mn1": "6 Te at 2.81 Å and 2 Mn at 3.05 Å [MnTe₆ octahedron]", "Mn2": "6 Te at 2.77 Å and 2 Mn at 3.05 Å [MnTe₆ octahedron, angles 86 to 94°]", "Mn3": "6 Te (2 at 2.73 and 4 at 2.77 Å) [MnTe₆ octahedron, angles 87 to 93°]", "Te1": "3 Mn at 2.73 Å", "Te2": "4 Mn (3 at 2.77 and 1 at 2.81 Å)"}, "lowest_mixture_of_other_formulas": [{"formula": "MnTe2", "space_group": "P-3m1", "share_of_atoms": 0.692, "formation_energy_eV_per_atom": -0.41, "structure_is_by_analogy": true}, {"formula": "MnTe", "space_group": "P4/nmm", "share_of_atoms": 0.308, "formation_energy_eV_per_atom": -0.568, "structure_is_from": "our own calculations"}], "energy_above_that_mixture_meV_per_atom": 16}, "structure": {"cell": {"a": 8.007, "c": 6.098}, "sites": [["Mn", "1a", 0, 0, 0], ["Mn", "1b", 0, 0, 0.5], ["Mn", "3e", 0.5, 0, 0], ["Te", "2d", "1/3", "2/3", 0.2393], ["Te", "6i", 0.1685, 0.8315, 0.7451]], "relaxed_in": "r²SCAN+rVV10", "before_relaxation": {"source": "a calculated one, made by putting other elements into a structure from the Materials Project or the Crystallography Open Database and relaxing it with the learned potential PET-OMat", "space_group": "P-3m1", "cell": {"a": 7.967, "c": 6.076}, "sites": [["Mn", "1a", 0, 0, 0], ["Mn", "1b", 0, 0, 0.5], ["Mn", "3e", 0.5, 0, 0], ["Te", "2d", "1/3", "2/3", 0.2398], ["Te", "6i", 0.1668, 0.8332, 0.7506]]}}, "notes_on_the_results": {"notes": ["Through its 6 Te, Mn1 shares faces with 2 Mn, and edges with 6 Mn. Through its 6 Te, Mn2 shares faces with 2 Mn, and corners with 12 Mn (Mn–Te–Mn 130°). Through its 6 Te, Mn3 shares edges with 6 Mn, and corners with 4 Mn (Mn–Te–Mn 130°).", "Another structure of this formula, one built by analogy with a form of V₅Te₈, in space group C2/m, lies 6 meV per atom below the crystal. That structure has a formation energy of −0.448 eV per atom and 26.0 Å³ per atom, and is listed with 13 atoms in its primitive cell. On its own mesh of k-points, that structure's gap is zero in r²SCAN+rVV10 (a full calculation may find another magnetic order, and a gap that differs by about 1 eV).", "The MnTe₂ in the mixture lies 5 meV per atom below a measured form, which is in space group Pa-3 (COD 1011352).", "The MnTe in the mixture lies 12 meV per atom below its usual form, which is in space group P6_3/mmc (COD 1537607).", "The relaxed crystal is itself among the listed phases, one built by analogy with a form of Cr₅Te₈.", "The Mn ions lie on a symmetry axis and, by a rough count from the net moment, may have their d level partly filled, and no run started from a Jahn–Teller distortion that alternates from ion to ion. So r²SCAN+rVV10 could have missed a gap that needs such a distortion, or an order of the orbitals or charges."], "on_the_method": {"known_error": "On compounds with a large volume per atom in our tests, it missed measured formation enthalpies by 0.06 eV per atom and volumes by 1.7% on average. Its competing phases and elements may have used any of our builds. Put on one zero, their energies agreed within 0.13 meV per atom in nine of ten, but about one magnetic run in fifty ended in another state."}}, "run_times": {"relaxation_and_ground_state": ["The learned potential PET-OMat, first guess at the structure, which DFT may not use (13 atoms): 11 s on 4 vCPUs (AMD EPYC).", "r²SCAN+rVV10 single point (13 atoms, 36 k-points, spin-polarised): 39 s on 4 vCPUs (Intel Xeon).", "r²SCAN+rVV10 single point, 14 runs (spin-polarised): from 14 s (13 atoms, 175 k-points, light settings) to 57 s (26 atoms, 100 k-points, light settings) on 16 vCPUs (Intel Xeon), summing to 6.3 min.", "r²SCAN+rVV10 relaxation, 2 runs (13 atoms, spin-polarised): 35 s (150 k-points, 5 steps) and 41 s (144 k-points, 7 steps) on 16 vCPUs (Intel Xeon).", "r²SCAN+rVV10 single point with band energies (13 atoms, 252 k-points, bands at 108 k-points, spin-polarised): 22 s on 16 vCPUs (AMD EPYC).", "r²SCAN+rVV10 single point with density of states (13 atoms, 80 k-points, 640-point k-mesh for the density of states, spin-polarised): 12 s on 16 vCPUs (AMD EPYC).", "r²SCAN+rVV10+SOC single point with density of states (13 atoms, 80 k-points, 640-point k-mesh for the density of states): 76 s on 16 vCPUs (Intel Xeon).", "Together these used 2.6 vCPU-hours."]}}